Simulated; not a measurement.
{"formula": "TlSrLaCuO5", "space_group": "P4mm", "property": "refractive index and optical absorption", "method": {"name": "r²SCAN by independent particles, moved to HSE06's gap, without excitons, local fields, phonons or spin–orbit coupling", "program": "dft", "known_error": "We have no test on magnets, and in our tests on 54 other crystals with direct gaps over 1.2 eV, it missed the refractive index measured below the gap by 3% on average."}, "notes": ["The onsets share the error of HSE06's gap. In our tests on nine magnetic oxides of copper, HSE06's gap was always wider than the measured one, by 1.4 eV on average.", "The remaining notes are on the crystal's structure and ground state.", "r²SCAN binds monovalent Cu in oxides too weakly against divalent Cu and the metal, by about 0.1 eV for each Cu atom in our test against measurement. So it makes Cu₂O unstable against CuO and Cu, though the real one is stable.", "r²SCAN can choose the wrong magnetic order, or give one to a crystal that really has none."], "caution": "Some of these results are doubtful; see the notes after them.", "values": {"refractive_index_at_long_wavelengths": 2.4, "electronic_permittivity": 5.76, "refractive_index_at_589_nm": 2.62, "refractive_index_at_589_nm_by_polarisation": {"across c": 2.57, "along c": 2.72}, "birefringence_at_long_wavelengths": 0.187, "birefringence_at_589_nm": 0.149, "abbe_number": null, "onset_of_direct_absorption_at_1_per_μm_eV": 2.79, "onset_above_band_gap_eV": 1.07, "onset_of_direct_absorption_at_10_per_μm_eV": 2.96, "direct_absorption_at_589_nm_per_μm": 0, "efficiency_of_an_ideal_solar_cell_0.5_μm_thick_by_direct_absorption_percent": 4.0}, "structure": {"cell": {"a": 3.777, "c": 8.826}, "sites": [["Tl", "1a", 0, 0, 0], ["Sr", "1b", 0.5, 0.5, 0.2873], ["La", "1b", 0.5, 0.5, 0.6986], ["Cu", "1a", 0, 0, 0.4928], ["O", "1a", 0, 0, 0.2329], ["O", "1a", 0, 0, 0.7651], ["O", "1b", 0.5, 0.5, 0.9835], ["O", "2c", 0.5, 0, 0.5096]], "relaxed_in": "r²SCAN", "starting_structure": "a calculated one from the Materials Project"}, "ground_state": {"method": "r²SCAN", "program": "dft", "energy_above_hull_meV_per_atom": 3, "magnetic_order": "antiferromagnetic"}, "notes_on_the_results": {"notes": ["Every transition is moved up by 1.72 eV, which makes the least direct gap 2.77 eV, as in HSE06. The band gap in HSE06 is 1.71 eV, and without phonons nothing is absorbed between the two.", "The transition across r²SCAN's least direct gap is weak: its Kane energy 2|p|²/m is 0.02 eV, as a mean over polarisations (0.00 across c and 0.05 along c). The first transition at that point whose mean Kane energy is 1 eV or more lies 1.93 eV higher.", "The polarisations' onsets lie close together: their spread, from where one reaches 1 per μm to where all do, is 0.01 eV.", "Up to 10 eV, the mean ε₂, smoothed by 0.1 eV, has peaks of 7.4 at 3.1 eV, 6.3 at 4.7 eV, 4.1 at 8.0 eV and 4.9 at 9.6 eV.", "The mean index rises by 0.2765 from 656 to 486 nm, for an Abbe number of 5.9, which doesn't count, since with phonons the crystal would absorb some of that light across its indirect gap.", "Sunlight (AM1.5G) offers 22.1 mA/cm² above the band gap of 1.71 eV, of which a film 500 nm thick on a mirror, with no reflection at its front, absorbs 3.2 by direct transitions. With only the radiative loss of a perfect absorber with that gap, a film's efficiency would be 4.0%. With so indirect a gap a real film also absorbs with a phonon's help, as silicon does, and could be far more efficient. That is as uncertain as the absorption near the edge.", "The shift exceeds the gap that it corrects, so the strength of the absorption near the edge is uncertain. Where that absorption is strong, the index is uncertain too, even at long wavelengths. In a magnet one shift for all transitions is crude, and those within an ion's own shell, which colour many such crystals, are missing. If p, d or f levels of Tl form a band edge, spin–orbit coupling mixes them, which can brighten a weak or forbidden transition, though not one that parity forbids. r²SCAN misplaces the f levels of La, so the transitions from or to them are unreliable.", "The remaining notes are on the crystal's structure and ground state.", "Without a U, the gap in r²SCAN of a compound with moments on an open d shell can be several times too narrow."]}, "run_times": {"this_property": ["HSE06 single point with band energies, 2 runs (18 atoms, 32 k-points, spin-polarised): 64 s (bands at 1 k-point) and 73 s (bands at 2 k-points) on 16 vCPUs (Intel Xeon).", "r²SCAN single point with independent-particle optics (18 atoms, 147 k-points, 172 bands, k·p interpolation between the k-points, spin-polarised): 6.5 min on 4 vCPUs (Intel Xeon).", "r²SCAN single point with independent-particle optics (18 atoms, 147 k-points, 1 k-point for the optics, 58 empty bands, spin-polarised): 3.9 min on 4 vCPUs (Intel Xeon).", "Together these used 78 vCPU-minutes."]}}